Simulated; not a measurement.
{"formula": "CoSi2", "space_group": "Fm-3m", "property": "relaxed structure and ground state", "method": {"name": "r²SCAN", "program": "VASP 6.6.1", "in_general": "The crystal is relaxed with density functional theory in VASP, a plane-wave PAW code, using r²SCAN, a meta-GGA functional, with spin. DFT starts from a learned potential's guess (PET-MAD or PET-OMat) where that lies near the starting structure, and from the starting structure too where the guess goes far. A few collinear magnetic orders are tried wherever a moment survives, and the relaxation keeps the starting symmetry unless such an order lowers it. All this is at 0 K, for perfectly ordered crystals, without zero-point energy, spin–orbit coupling, a Hubbard U or long-range dispersion forces. VASP gives the energies, forces and stresses, and our own optimiser moves the atoms and the cell, with the stress corrected for the finite cutoff.", "caveats": ["r²SCAN puts the magnetic metals Cr, Fe and Co too low in energy beside many of their compounds, so one that has been made can seem unstable, most of all where that element is among its competing phases. In our tests, the formation energies of CoSb, Co₂P, Zr₂Co, HfCo₂, FeGe, FeSi and Cr₃Si lay about 0.1 to 0.2 eV per atom above measured ones, but those of Pt's alloys with Cr or Fe (CrPt₃, FePt, FePt₃ and Fe₃Pt) lay about as far below."]}, "notes": ["r²SCAN puts the magnetic metals Cr, Fe and Co too low in energy beside many of their compounds, so one that has been made can seem unstable, most of all where that element is among its competing phases. In our tests, the formation energies of CoSb, Co₂P, Zr₂Co, HfCo₂, FeGe, FeSi and Cr₃Si lay about 0.1 to 0.2 eV per atom above measured ones, but those of Pt's alloys with Cr or Fe (CrPt₃, FePt, FePt₃ and Fe₃Pt) lay about as far below."], "values": {"volume_Å3_per_atom": 12.5, "density_g_per_cm3": 5.1, "formation_energy_eV_per_atom": -0.397, "cohesive_energy_eV_per_atom": 5.08, "band_gap_eV": 0.0, "magnetic_order": "none"}, "structure": {"cell": {"a": 5.314}, "sites": [["Co", "4a", 0, 0, 0], ["Si", "8c", 0.25, 0.25, 0.25]], "relaxed_in": "r²SCAN", "starting_structure": "a measured one from the Crystallography Open Database", "before_relaxation": {"space_group": "Fm-3m", "cell": {"a": 5.365}, "sites": [["Co", "4a", 0, 0, 0], ["Si", "8c", 0.25, 0.25, 0.25]]}}, "measured": ["Measured at an unlisted temperature: a = 5.365 Å (Comptes Rendus Hebdomadaires des Seances de l'Academie des Sciences 231, 626, 1950; COD 1008148). The relaxed volume is 2.8% smaller."], "notes_on_the_results": {"notes": ["Relaxed CoSi₂: space group Fm-3m, 3 atoms in the primitive cell, 12.50 Å³ per atom, 5.10 g/cm³", "Neighbours: Co has 8 Si at 2.30 Å [cube]. Si has 4 Co at 2.30 Å and 6 Si at 2.66 Å. The shortest Co–Co distance is 3.76 Å.", "Formation energy: −0.397 eV per atom, from ferromagnetic fcc Co (space group Fm-3m, lower in r²SCAN than its usual form) and Si (space group Fd-3m).", "Cohesive energy: 5.08 eV per atom, from free atoms. The elements' own are Co 4.70, Si 4.67. These all leave out spin–orbit coupling, which usually lowers a free atom's energy more than a bound one's, and so would probably lower the crystal's cohesive energy by up to about 0.05 eV per atom.", "Magnetism: no moments. No lower state came from starting with parallel spins.", "Band gap (r²SCAN): none, so it is a metal. The density of states at the Fermi level, averaged over about 0.1 eV, is 0.32 per eV per atom."]}, "run_times": {"this_calculation": ["VASP, r²SCAN single point, 4 runs (3 atoms, light settings): from 18 s (9×9×9 k-mesh) to 31 s (9×9×9 k-mesh, spin-polarised) on 4 vCPUs (AMD EPYC), summing to 99 s.", "The learned potential PET-OMat, finite-difference Hessian to precondition DFT's relaxation, 2 runs (3 atoms): 8 to 9 s each on 4 vCPUs (AMD EPYC).", "VASP, r²SCAN relaxation, 2 runs (3 atoms, 2 steps): 35 s (8×8×8 k-mesh) and 72 s (14×14×14 k-mesh) on 4 vCPUs (AMD EPYC).", "VASP, r²SCAN single point with band energies (3 atoms, 11×11×11 k-mesh, bands at 108 k-points): 41 s on 4 vCPUs (AMD EPYC).", "Together these used 18 vCPU-minutes."]}}